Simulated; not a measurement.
{"formula": "Ba4HfTi3O12", "space_group": "I4mm", "property": "spin–orbit splittings at the band edges", "method": {"name": "r²SCAN with spin–orbit coupling", "program": "dft", "known_error": "In our tests on 11 semiconductors with no atom heavier than tellurium, r²SCAN's split-off energies were typically 5% under the measured ones (in Carrier and Wei, arXiv:cond-mat/0403409), while its gaps are usually too narrow, and its spin splittings have had only one test against measurement (Sakano et al., arXiv:1205.3005)."}, "notes": ["The bands, and so the gap, were made self-consistent with spin–orbit coupling, with no atom moved.", "Coordinates of k are in the reciprocal axes of the conventional cell.", "The remaining notes are on the crystal's structure and ground state.", "The gap in r²SCAN is typically 20 to 30% too narrow, by our tests."], "caution": "Some of these results are doubtful; see the notes after them.", "structure": {"cell": {"a": 8.061, "c": 8.185}, "sites": [["Ba", "8c", 0.2493, 0.2493, 0], ["Hf", "2a", 0, 0, 0.2527], ["Ti", "2a", 0, 0, 0.7507], ["Ti", "4b", 0, 0.5, 0.2377], ["O", "2a", 0, 0, 0.0001], ["O", "2a", 0, 0, 0.5129], ["O", "4b", 0, 0.5, 0.0154], ["O", "8d", 0.2496, 0, 0.7557], ["O", "8d", 0.2574, 0, 0.2584]], "relaxed_in": "r²SCAN", "starting_structure": "an ordered model of a disordered alloy, made by putting other elements into a structure from the Materials Project or the Crystallography Open Database and relaxing it with the learned potential PET-OMat"}, "values": {"r²SCAN_gap_without_the_coupling_eV": 2.5, "r²SCAN_gap_with_the_coupling_eV": 2.5, "valence_top_at": "zone-boundary point k = (0, 0, 1)", "conduction_bottom_at": "Γ", "valence_spin_splitting_meV": 0, "valence_spin_splitting_coefficient_α_eV_Å": "under 0.05", "conduction_spin_splitting_meV": 0, "conduction_spin_splitting_coefficient_α_eV_Å": "under 0.05"}, "ground_state": {"method": "r²SCAN", "program": "dft", "energy_above_hull_meV_per_atom": 8, "magnetic_order": "none"}, "notes_on_the_results": {"notes": ["Without the coupling, the valence edge at the zone-boundary point k = (0, 0, 1) has three levels within 177 meV. With it, the second pair of levels there lies 171 meV lower than the first, and the third 183 meV lower. The closest fit to one threefold level has a split-off energy of 17 meV. That doesn't count as a value, since unrelated levels can fit so small an energy by chance.", "Without the coupling, the conduction edge at Γ has three levels within 219 meV. With it, the second pair of levels there lies 203 meV higher than the first, and the third 243 meV higher. The closest fit to one threefold level has a split-off energy of 56 meV. That doesn't count as a value, since unrelated levels can fit an energy so far under their spread by chance.", "Spins at the valence edge: the band's two branches lie within 1 meV of each other. Near the zone-boundary point k = (0, 0, 1) they have no splitting that is linear in k, or one with a coefficient under 0.05 eV Å.", "Spins at the conduction edge: the band's two branches lie within 1 meV of each other. Near Γ they have no splitting that is linear in k, or one with a coefficient under 0.05 eV Å."]}, "run_times": {"this_property": ["r²SCAN+SOC single point with band energies (20 atoms, 32 k-points, with a search for the band edges over many further k-points): 35 s on 16 vCPUs (AMD EPYC)."]}}